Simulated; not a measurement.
{"formula": "Sr2Pt2O7", "space_group": "Fd-3m", "property": "Bader charges", "method": {"name": "r²SCAN, with Bader's analysis of the density", "program": "our DFT code", "known_error": "In our tests on over 100 crystals, our DFT code's and VASP's mean charges of an element differed by 0.01 e in the median, and by about 0.3 e at most, in perchlorates, where our DFT code's match a calculation with all the electrons."}, "notes": ["Sites are numbered by element in the order of the structure's list, and are given only where an element's atoms differ by 0.05 e or more.", "A Bader charge is not an oxidation state: in a salt it's usually smaller, and in an alloy it also counts how the atoms share the space.", "Our own script averages the atoms' charges, and gives any maximum of the density on a bond between two like atoms of a non-metal or metalloid to those atoms.", "Electrons between the atoms, as in an electride, count as an atom's unless the density has a maximum there.", "The values leave out spin–orbit coupling.", "The remaining notes are on the crystal's structure and ground state.", "Without a U, r²SCAN can turn an insulating oxide or halide with moments into a metal.", "r²SCAN can give a metal moments that are too large, or that the real one lacks, and can choose the wrong order."], "caution": "The crystal's structure or ground state is in some doubt; see the notes after the results.", "values": {"mean_charges_e": {"Sr": 1.62, "Pt": 1.8, "O": -0.98}, "charges_of_unlike_sites_e": {"O1": -1.18, "O2": -0.94}, "mean_basin_volumes_Å3": {"Sr": 15.3, "Pt": 12.5, "O": 12.6}}, "structure": {"origin_choice": 2, "cell": {"a": 10.481}, "sites": [["Sr", "16c", 0, 0, 0], ["Pt", "16d", 0.5, 0.5, 0.5], ["O", "8a", 0.125, 0.125, 0.125], ["O", "48f", 0.4268, 0.125, 0.125]], "relaxed_in": "r²SCAN", "starting_structure": "a calculated one from the Alexandria database"}, "ground_state": {"method": "r²SCAN", "program": "our DFT code", "energy_above_hull_meV_per_atom": 64, "magnetic_order": "ferromagnetic"}, "notes_on_the_results": {"notes": ["The remaining notes are on the crystal's structure and ground state.", "A distortion to a lower symmetry shifts atoms by up to 0.08 Å, which is averaged out in the structure that is given.", "Spin–orbit coupling takes the ground state's density of states at the Fermi level from 0.22 to 0.45 per eV per atom."]}, "run_times": {"this_property": ["Our DFT code, r²SCAN single point with Bader charges (22 atoms, 7×7×7 k-mesh, spin-polarised): 59 s on 16 vCPUs (Intel Xeon)."]}}